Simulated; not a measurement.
{"formula": "ZnC2O4·4H2O", "space_group": "P3_121", "property": "band gap under pressure", "method": {"name": "r²SCAN+rVV10, from cells of slightly less and more volume with the shape and atoms relaxed, at 0 K", "program": "dft", "known_error": "In our tests of r²SCAN on nine mostly stiff crystals without moments, the gap's dE/d ln V was on average 1.0 eV from the measured one and its dE/dP 7 meV per GPa, though a soft crystal's error per GPa can be many times that."}, "notes": ["Its molecules, chains or layers are only weakly bound to one another, so the modulus, and any slope per GPa, is rough.", "The remaining notes are on the crystal's structure and ground state.", "The gap in r²SCAN+rVV10 is typically 20 to 30% too narrow, by our tests."], "caution": "Some of these results are doubtful; see the notes after them.", "structure": {"cell": {"a": 7.239, "c": 11.733}, "sites": [["Zn", "3a", 0.3029, 0, "1/3"], ["H", "6c", 0.0159, 0.4719, 0.2887], ["H", "6c", 0.0094, 0.2547, 0.2882], ["H", "6c", 0.1391, 0.5217, 0.8556], ["H", "6c", 0.2027, 0.6952, 0.754], ["C", "3b", 0.7483, 0, "5/6"], ["C", "3b", 0.9632, 0, "5/6"], ["O", "6c", -0.0658, 0.3256, 0.3178], ["O", "6c", 0.0241, 0.8919, 0.4365], ["O", "6c", 0.1245, 0.7305, 0.2343], ["O", "6c", 0.1096, 0.5459, 0.7781]], "relaxed_in": "r²SCAN+rVV10", "starting_structure": "a measured one from the Crystallography Open Database"}, "values": {"gap_slope_with_pressure_meV_per_GPa": -44.7, "gap_slope_with_log_volume_eV": 0.9, "least_direct_gap_slope_with_log_volume_eV": 1.04, "hydrostatic_bulk_modulus_GPa": 20.0}, "ground_state": {"method": "r²SCAN+rVV10", "program": "dft", "energy_above_hull_meV_per_atom": 41, "band_gap_eV": 3.7, "magnetic_order": "none"}, "notes_on_the_results": {"notes": ["With 2% less and more volume (steps of 0.02 in ln V), and the shape and atoms relaxed, the pressure changes by +0.42 and −0.38 GPa, which is a bulk modulus of 20.0 GPa. Each 1% of volume changes a by 0.24% and c by 0.52%.", "The r²SCAN+rVV10 gap changes by −18 meV when squeezed and by +18 meV when stretched, so dE/d ln V is 0.90 eV and dE/dP is −44.7 meV per GPa.", "The least direct gap changes by −21 meV when squeezed and by +20 meV when stretched, so its dE/d ln V is 1.04 eV and its dE/dP is −52.1 meV per GPa.", "A slope of under 1 eV in the volume is within the method's error, so even its sign is unsure.", "The remaining notes are on the crystal's structure and ground state.", "The crystal's relaxation moved far from the starting structure.", "Its volume ends 8% smaller than in the measured structure from which it began. The calculation leaves out thermal and zero-point expansion."]}, "run_times": {"this_property": ["r²SCAN+rVV10 relaxation in a fixed cell, 5 runs (57 atoms, 100 k-points): from 23 s (1 step) to 58 s (7 steps) on 16 vCPUs (AMD EPYC), summing to 3.3 min.", "r²SCAN+rVV10 single point with band energies, 3 runs (57 atoms, 36 k-points, bands at 29 k-points): 19 to 29 s each on 16 vCPUs (AMD EPYC), summing to 72 s.", "Together these used 71 vCPU-minutes."]}}